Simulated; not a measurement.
{"formula": "Sr3Au4In2", "space_group": "C2/m", "property": "relaxed structure and formation energy", "method": {"name": "r²SCAN", "program": "dft", "known_error": "On alloys and other crystals with few anions or none in our tests, it missed measured formation enthalpies by 0.05 eV per atom and volumes by 1.5% on average. Its competing phases and elements may have used any of our builds. Put on one zero, their energies agreed within 0.13 meV per atom in nine of ten, but about one magnetic run in fifty ended in another state."}, "notes": ["A learned potential took the relaxation's first steps, and DFT finished it. No distortion of lower symmetry was looked for, except any that an order of spins or orbitals brings, so the crystal may be unstable against one.", "The values with spin–orbit coupling rest on a further run, with no atom moved. All the others leave it out.", "The hull is built from a list of measured and predicted phases of these elements, in the same method. Most of those were relaxed by a learned potential and then loosely by DFT, which in a few left the potential's cell as it was.", "In our tests the cohesive energies of 22 transition metals missed by 0.4 eV per atom on average, and a compound carries its elements' errors in proportion.", "The states at the Fermi level are averaged over about 0.1 eV.", "A label such as Sr1 counts that element's sites, in the structure's order.", "The formation energy is relative to fcc Sr (ferromagnetic in r²SCAN, unlike the real metal; the moments lower that metal by about 8 meV per Sr atom), fcc Au and tetragonal In.", "Our list of phases has no other structure of this formula, so none was compared."], "structure": {"cell": {"a": 12.06, "b": 4.644, "c": 9.351, "beta": 113.93}, "sites": [["Sr", "2a", 0, 0, 0], ["Sr", "4i", 0.3677, 0, 0.3027], ["Au", "4i", 0.0849, 0, 0.4232], ["Au", "4i", 0.2804, 0, 0.932], ["In", "4i", 0.335, 0, 0.6656]], "relaxed_in": "r²SCAN", "before_relaxation": {"source": "a calculated one from the Alexandria database", "space_group": "C2/m", "cell": {"a": 12.197, "b": 4.673, "c": 9.461, "beta": 114.19}, "sites": [["Sr", "2a", 0, 0, 0], ["Sr", "4i", 0.3672, 0, 0.3021], ["Au", "4i", 0.0831, 0, 0.4221], ["Au", "4i", 0.2817, 0, 0.9329], ["In", "4i", 0.3351, 0, 0.6663]]}}, "values": {"formation_energy_eV_per_atom": -0.739, "energy_above_hull_meV_per_atom": 22, "cohesive_energy_eV_per_atom": 3.39, "band_gap_eV": 0.0, "states_at_fermi_level_per_eV_per_atom": 0.58, "unenhanced_sommerfeld_coefficient_mJ_per_K2_per_mol_of_atoms": 1.36, "density_g_per_cm3": 8.88, "volume_Å3_per_atom": 26.6, "magnetic_order": "none", "formation_energy_with_spin_orbit_eV_per_atom": -0.746, "band_gap_with_spin_orbit_eV": 0.0, "states_at_fermi_level_with_spin_orbit_per_eV_per_atom": 0.55, "dimensions_of_bonding": 3, "is_polar": false, "nearest_neighbours_Å": {"Au–In": 2.77, "Sr–Au": 3.19}, "neighbours": {"Sr1": "8 Au (4 at 3.38, 2 at 3.66 and 2 at 3.69 Å) and 4 In at 3.75 Å", "Sr2": "7 Au at 3.19 to 3.34 Å, 4 In (2 at 3.47, 1 at 3.48 and 1 at 3.57 Å) and 1 Sr at 3.77 Å", "Au1": "3 In (2 at 2.77 and 1 at 2.95 Å), 1 Au at 2.94 Å and 5 Sr (2 at 3.33, 2 at 3.34 and 1 at 3.66 Å)", "Au2": "1 In at 2.82 Å, 2 Au at 2.88 Å and 6 Sr at 3.19 to 3.69 Å", "In": "4 Au (2 at 2.77, 1 at 2.82 and 1 at 2.95 Å), 6 Sr at 3.47 to 3.75 Å and 2 In at 3.75 Å"}, "lowest_mixture_of_other_formulas": [{"formula": "SrAuIn", "space_group": "Pnma", "share_of_atoms": 0.667, "formation_energy_eV_per_atom": -0.745, "structure_is_from": "the Materials Project"}, {"formula": "SrAu2", "space_group": "Imma", "share_of_atoms": 0.333, "formation_energy_eV_per_atom": -0.793, "structure_is_from": "the Materials Project"}], "energy_above_that_mixture_meV_per_atom": 22}, "notes_on_the_results": {"notes": ["The relaxed crystal is itself among the listed phases, one from Alexandria.", "No lower state came from starting with parallel spins."]}, "run_times": {"relaxation_and_ground_state": ["The learned potential PET-MAD, first guess at the structure, which DFT may not use (9 atoms): 13 s on 4 vCPUs (AMD EPYC).", "r²SCAN single point, 2 runs (9 atoms): 14 s (144 k-points, light settings) and 19 s (50 k-points, spin-polarised) on 4 vCPUs (AMD EPYC).", "r²SCAN single point, 3 runs (9 atoms): from 7 s (144 k-points, spin-polarised, light settings) to 17 s (432 k-points) on 16 vCPUs (AMD EPYC), summing to 34 s.", "r²SCAN relaxation (9 atoms, 192 k-points, 6 steps): 14 s on 16 vCPUs (AMD EPYC).", "r²SCAN single point with band energies (9 atoms, 240 k-points, bands at 282 k-points): 17 s on 16 vCPUs (AMD EPYC).", "r²SCAN single point with density of states (9 atoms, 100 k-points, 800-point k-mesh for the density of states): 13 s on 16 vCPUs (AMD EPYC).", "r²SCAN+SOC single point with density of states (9 atoms, 100 k-points, 800-point k-mesh for the density of states): 42 s on 16 vCPUs (AMD EPYC).", "Together these used 35 vCPU-minutes."]}}